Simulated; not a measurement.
{"formula": "Ag2InAlTe4", "space_group": "I-4", "property": "point defect", "of": {"defect": "Yb on Ag's site", "site": ["Ag", "2c", 0, 0.5, 0.25]}, "method": {"name": "r²SCAN+rVV10 supercell at one k-point, searched from several starting structures in PBEsol, corrected for its size, and set against HSE06's band edges", "program": "VASP 6.6.1, with our DFT code for the band edges and the permittivity, and pydefect 0.10.1 for the correction", "known_error": "Levels of a 4f shell weren't checked against measurement, but in r²SCAN Eu's lay 1.1 and 2.9 eV nearer the valence band, in two crystals, than an empirical model of spectra puts them; formation energies were 0.5 eV off for Schottky and Frenkel pairs, nearly all in halides, and a like calculation of neutral oxygen vacancies was 0.8 eV off."}, "notes": ["Charges from +2 to −1 were calculated, in a supercell of 48 atoms whose images lie 11.9 Å apart. There, at one mean-value k-point, away from Γ, VASP relaxed 15 defect structures with PBEsol, and then, with r²SCAN+rVV10, the best at each charge that the defect held. A relaxation stops, often at its first step in the second functional, once it is predicted to gain under 4 meV more in the first or 8 meV in the second, and that gain is counted. One that runs out of steps may have up to 50 meV left. The size correction (after Kumagai and Oba) uses a static permittivity of 10.6 to 10.9 by axis. Of two sites it is on the one that is lowest at a charge of +1, by 0.07 eV in PBEsol. Its other charges were started only there, and on another site its levels may differ.", "Only the nearest neighbours are listed, so longer bonds may be left out.", "The remaining notes are on the crystal's structure and ground state.", "r²SCAN+rVV10 puts Cu's and Ag's filled d levels too high, so such a compound's gap is typically 0.6 to 1.1 eV too narrow, and can close.", "With spin–orbit coupling a gap in r²SCAN+rVV10 is usually too narrow, so it needn't be nearer the real one than the gap without."], "caution": "Some of these results are doubtful; see the notes after them.", "structure": {"cell": {"a": 6.407, "c": 12.401}, "sites": [["Ag", "2a", 0, 0, 0], ["Ag", "2c", 0, 0.5, 0.25], ["In", "2b", 0, 0, 0.5], ["Al", "2d", 0, 0.5, 0.75], ["Te", "8g", 0.2374, 0.2584, 0.8693]], "relaxed_in": "r²SCAN+rVV10", "starting_structure": "a calculated one, made by putting other elements into a structure from the Materials Project or the Crystallography Open Database and relaxing it with the learned potential PET-OMat"}, "values": {"stable_charges": null, "transition_levels": null, "formation_energy_with_fermi_level_at_valence_band_top_eV": null, "formation_energy_with_fermi_level_in_mid_gap_eV": null}, "ground_state": {"method": "r²SCAN+rVV10", "program": "our DFT code", "energy_above_hull_meV_per_atom": 0, "magnetic_order": "none"}, "notes_on_the_results": {"notes": ["The band edges are HSE06's, by our DFT code, 1.5 eV apart. Aligned by the mean electrostatic potential, HSE06's valence-band top lies 0.29 eV below r²SCAN+rVV10's, and its conduction-band bottom 0.15 eV above r²SCAN+rVV10's, whose gap is 1.08 eV with the supercell's settings. These values leave out spin–orbit coupling, which narrows the ground state's gap by 0.18 eV. Unless it is said below, a deep level stays put while those edges move, so its depth changes by that edge's shift.", "The defect's levels aren't settled, since at a charge of +1, 0 and −1 a run didn't finish or didn't settle.", "The study goes on without counting those runs of the defect, so none of the numbers below is settled. That leaves no calculated state at a charge of 0, though one there may be stable. It may lie far lower, so any formation energy below may be far too high, and any charge beyond those that were calculated is a guess. As the Fermi level rises through the gap, the defect's charge goes from +1 to 0. (+1/0) isn't settled: at a charge of 0, a state that holds its electron may be missing. It isn't known whether the defect can turn negative.", "At a charge of +1, it has 4 Te at 2.98 Å, where Ag had 4 Te at 2.79 Å.", "Formation energy, not settled: 1.36 eV with the Fermi level in mid-gap (0.60 eV at the valence-band top and 2.10 eV or less at the conduction-band bottom), under the conditions of growth that favour the defect most, with chemical potentials, counted from the elements at 0 K, of −3.35 eV for Yb and 0.00 eV for Ag, in equilibrium with elemental Ag, solid AgAlTe₂ from the Materials Project, solid InTe (structure by analogy) and solid Yb₅Te₆ from our own calculations.", "At a charge of +2, +1 and −1 at least one starting structure didn't settle, or rearranged the whole cell, and is left out. Where Yb has a partly filled d or f shell, its levels are less sure, since r²SCAN misplaces such a shell. Spin–orbit coupling is left out, though it is strong in the f shell of Yb. Not every starting structure settled in the search for a distortion that traps an electron at a charge of +1, so a lower state at a charge of 0 may have been missed.", "These further numbers aren't settled. With a calculated band mass of 0.13 free-electron masses, a hydrogen-like model would bind the electron at a charge of 0 by roughly 0.016 eV."]}, "run_times": {"this_property": ["Our DFT code, r²SCAN single point, 2 runs (8 atoms): 15 s (36 k-points) and 30 s (144 k-points) on 4 vCPUs (Intel Xeon).", "Our DFT code, r²SCAN single point with band energies, 3 runs (8 atoms): from 8 s (36 k-points, bands at 3 k-points) to 37 s (36 k-points, bands at 49 k-points) on 4 vCPUs, summing to 64 s.", "Our DFT code, HSE06 single point with band energies (8 atoms, 75 k-points, bands at 3 k-points): 99 s on 16 vCPUs (AMD EPYC).", "Our DFT code, r²SCAN DFPT Γ-point phonons, permittivity and Born charges with their ground state (8 atoms, 5×5×5 k-mesh, 7×7×7 k-mesh for the density and further k-points of its own for the field's response): 2.3 min on 16 vCPUs (AMD EPYC).", "pydefect, finite-size charge corrections, 8 runs: 2 to 3 s each on 4 vCPUs (AMD EPYC), summing to 18 s.", "Its runs, timed or not, include those on the perfect crystal, and any on an element, but not those behind its hull of competing phases."]}}